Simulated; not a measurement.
{"formula": "Rb3HgMn2Br9", "space_group": "P-3m1", "property": "relaxed structure and formation energy", "method": {"name": "r²SCAN+U+rVV10 (U = 1.7 eV on Mn)", "program": "dft", "known_error": "On oxides and halides with a U in our tests, it missed measured formation enthalpies by 0.03 eV per atom and volumes by 2% on average. Its competing phases and elements may have used any of our builds. Put on one zero, their energies agreed within 0.13 meV per atom in nine of ten, but about one magnetic run in fifty ended in another state."}, "notes": ["A learned potential took the relaxation's first steps, and DFT finished it. No distortion of lower symmetry was looked for, except any that an order of spins or orbitals brings, so the crystal may be unstable against one.", "The values with spin–orbit coupling rest on a further run, with no atom moved and the spins started along c. All the others leave it out.", "The hull is built from a list of measured and predicted phases of these elements, in the same method. Most of those were relaxed by a learned potential and then loosely by DFT, which in a few left the potential's cell as it was.", "The energies of the metals with a U, and of O₂, F₂ and Cl₂, each have a shift that is fitted to measured formation enthalpies.", "A label such as Rb1 counts that element's sites, in the structure's order.", "The formation energy is relative to bcc Rb, solid Hg, Mn's fitted energy and solid Br₂.", "Our list of phases has no other structure of this formula, so none was compared.", "In our tests on five chlorides and bromides, the gap in r²SCAN with a U was up to 1.5 eV too narrow.", "r²SCAN+U+rVV10 can choose the wrong magnetic order, or give one to a crystal that really has none."], "structure": {"cell": {"a": 7.623, "c": 9.347}, "sites": [["Rb", "1a", 0, 0, 0], ["Rb", "2d", "1/3", "2/3", 0.3352], ["Hg", "1b", 0, 0, 0.5], ["Mn", "2d", "1/3", "2/3", 0.8394], ["Br", "3e", 0.5, 0, 0], ["Br", "6i", 0.1704, 0.8296, 0.6726]], "relaxed_in": "r²SCAN+U+rVV10 (U = 1.7 eV on Mn)", "before_relaxation": {"source": "a calculated one from the Alexandria database", "space_group": "P-3m1", "cell": {"a": 7.731, "c": 9.491}, "sites": [["Rb", "1a", 0, 0, 0], ["Rb", "2d", "1/3", "2/3", 0.3325], ["Hg", "1b", 0, 0, 0.5], ["Mn", "2d", "1/3", "2/3", 0.8395], ["Br", "3e", 0.5, 0, 0], ["Br", "6i", 0.1721, 0.8279, 0.6756]]}}, "values": {"formation_energy_eV_per_atom": -1.404, "energy_above_hull_meV_per_atom": 38, "band_gap_eV": 1.32, "gap_is_direct": false, "least_direct_gap_eV": 1.37, "density_g_per_cm3": 4.54, "volume_Å3_per_atom": 31.36, "magnetic_order": "antiferromagnetic", "kind_of_order_is_decided_in_this_method": true, "net_moment_μB_per_formula_unit": 0.0, "formation_energy_with_spin_orbit_eV_per_atom": -1.399, "band_gap_with_spin_orbit_eV": 1.28, "dimensions_of_bonding": 3, "is_polar": false, "nearest_neighbours_Å": {"Mn–Br": 2.66, "Hg–Br": 2.77, "Rb–Br": 3.8}, "neighbours": {"Rb1": "12 Br (6 at 3.80 and 6 at 3.81 Å) [RbBr₁₂ cuboctahedron]", "Rb2": "12 Br (6 at 3.81, 3 at 3.82 and 3 at 3.83 Å) [RbBr₁₂ cuboctahedron]", "Hg": "6 Br at 2.77 Å [HgBr₆ octahedron]", "Mn": "6 Br at 2.66 Å [MnBr₆ octahedron]", "Br1": "2 Mn at 2.66 Å (180° apart) and 4 Rb (2 at 3.81 and 2 at 3.83 Å)", "Br2": "1 Mn at 2.66 Å, 1 Hg at 2.77 Å (Mn–Br–Hg 180°) and 4 Rb (1 at 3.80, 2 at 3.81 and 1 at 3.82 Å)"}, "lowest_mixture_of_other_formulas": [{"formula": "RbMnBr3", "space_group": "Pnma", "share_of_atoms": 0.667, "formation_energy_eV_per_atom": -1.585, "structure_is_by_analogy": true}, {"formula": "RbHgBr3", "space_group": "Pnma", "share_of_atoms": 0.333, "formation_energy_eV_per_atom": -1.157, "structure_is_by_analogy": true}], "energy_above_that_mixture_meV_per_atom": 38}, "notes_on_the_results": {"notes": ["Through its 6 Br, Hg shares corners with 6 Mn. Through its 6 Br, Mn shares corners with 3 Hg and 3 Mn (Mn–Br–Mn 180°). That count leaves out Rb.", "Occupations of the d shells' natural orbitals, out of 1 for each spin, with U = 1.7 eV on Mn: Mn, majority 1.00 × 3, 0.99 × 2 and minority 0.10 × 2, 0.03 × 3.", "The band gap is indirect, from K to Γ. The least direct gap lies at Γ."]}, "run_times": {"relaxation_and_ground_state": ["The learned potential PET-OMat, first guess at the structure, which DFT may not use (15 atoms): 9 s on 4 vCPUs (AMD EPYC).", "r²SCAN+U+rVV10 single point, 4 runs (15 atoms, spin-polarised): from 17 s (18 k-points) to 23 s (36 k-points, light settings) on 4 vCPUs (Intel Xeon), summing to 77 s.", "r²SCAN+U+rVV10 single point, 10 runs (spin-polarised): from 11 s (15 atoms, 4×4×4 k-mesh, light settings) to 25 s (30 atoms, 32 k-points, light settings) on 16 vCPUs (Intel Xeon), summing to 3.0 min.", "r²SCAN+U+rVV10 search for the lowest filling of the orbitals (15 atoms, 9 k-points, spin-polarised, light settings): 66 s on 4 vCPUs (Intel Xeon).", "r²SCAN+U+rVV10 relaxation (15 atoms, 36 k-points, spin-polarised, 6 steps): 21 s on 16 vCPUs (Intel Xeon).", "r²SCAN+U+rVV10 single point with band energies, 3 runs (15 atoms, spin-polarised): from 17 s (18 k-points, bands at 7 k-points) to 26 s (100 k-points, bands at 25 k-points) on 16 vCPUs (Intel Xeon), summing to 66 s.", "r²SCAN+U+rVV10+SOC single point with band energies (15 atoms, 18 k-points, bands at 7 k-points): 16 s on 16 vCPUs (Intel Xeon).", "Together these used 85 vCPU-minutes."]}}